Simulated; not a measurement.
{"material": "amorphous TeO₂", "defect": "Ni in place of Te", "method": "These results are calculated by density functional theory, in the hybrid HSE06 unless a key names another functional. The film is modelled by 6 periodic cells, with no surface, which were chosen from 8 for a low energy and a wide gap. First the learned potential PET-MAD-S 1.6 quenched them from the melt at about 50 K/ps, with springs to keep hot anions from pairing. r²SCAN then aged each by keeping whichever of over 100 local disturbances lowered it, and r²SCAN+rVV10 relaxed it to zero stress. Plain r²SCAN then relaxed its atoms once more. Each site is a random Te atom of a cell. The film only relaxes about the defect, and isn't melted or annealed with it, so an impurity that was there during growth may be bonded otherwise. Our plane-wave PAW DFT code relaxed each charge at fixed volume and spin, first in r²SCAN (500 eV) from distorted starts and from the neighbouring charges' structures, and then in HSE06 (450 eV) from the best of those, at Γ. Spin–orbit coupling and zero-point motion are left out. Charged cells have Kumagai and Oba's correction, and vertical levels that of Gake et al., both in our own code, with the film's dielectric constants from perturbation theory in r²SCAN, at Γ in one to three of its cells.", "known_error": "In our tests, mostly on vacancies, H and main-group guests in oxides and nitrides, a site's thermodynamic level in HSE06 moved by 0.05 eV in VASP at the same structures (root mean square), by 0.2 in a cell four times as large, and by 0.2 with 60% more starts, which moved a mean of six sites by 0.1. Most hardly moved, and a few by 1 eV or more. Those starts moved HSE06's vertical levels by 0.4 eV, and formation energies in both HSE06 and r²SCAN by 0.2, apart from two sites in Si₃N₄. Where we compared them, HSE06's gaps of such cells lay from about 1.5 eV under measured ones (SiO₂ and AlN) to about 1 over (Nb₂O₅), so whether a level near an edge is in a real film's gap isn't settled.", "check_against_measurements": "In HSE06, eleven vertical levels in amorphous oxides were 0.9 eV from measured absorption, photoemission and detrapping energies (root mean square), which misses our bar of 0.6, though an absorption also has the attraction that these leave out. The error in a change was 1.2 eV, against 2.1 for predicting none. HSE06's thermodynamic levels in two silicate glasses failed against redox potentials in melts: under 80% of pairs were in order, and changes were worse than predicting none. A melt compensates each charge and these cells don't, and the errors follow the defect's charge, by about 1 eV for each unit.", "definitions": "A level is the Fermi level at which two relaxed charges are equal in energy, whatever barrier lies between them. A vertical level keeps the atoms of its first charge, and has no attraction between electron and hole. Each method's edges are its own highest filled and lowest empty levels of the same cell with nothing added. They can be tail states, and they and the film's own traps can lie on the miscoordinated atoms that a fast quench leaves. U is the level at which a charge gains an electron less that at which it loses one. It is given only at sites where every carrier is on or beside the defect, and the spin on the Ni changes in both steps with no bond between anions made or broken, so its mean needn't be the difference of the mean levels. A carrier counts as spread if under about half of it lies in a sphere of 15 atoms' volume. So small a cell can't hold a shallow, hydrogen-like state. A state with no unpaired electron is spin-restricted. Each method has its own state of each charge, which is the lowest that it found, except that one with a spread carrier has to be 0.7 eV lower to count, and one with a carrier trapped elsewhere 0.5 eV. Charges that weren't tried can be lower, as the film itself can trap further carriers. A bond is any contact within 0.45 Å of the covalent radii's sum that no third atom bridges at over 80°. Formation energies have the Fermi level at the method's own valence edge, and exchange atoms with fcc Ni and trigonal Te. They leave out what the glass itself gained, where undoing the defect shows a gain. If the Ni held all the change, its formal valence would be the charge plus 4. An atom's spin or share is that in its Voronoi cell.", "charges_tried": ["+1", "0", "−1", "−2", "−3"], "site": "1 of 6", "place_angstrom": [11.53, 1.53, 6.77], "bonds_of_the_Te_that_was_there_in_r2scan": "O at 1.90, O at 1.95, O at 1.98, O at 2.21 Å", "the_host_cells_atoms_by_number_of_bonds_in_r2scan": {"O": {"1": 5, "2": 60, "3": 3}, "Te": {"3": 7, "4": 22, "5": 5}}, "structure_before_relaxing_made_from_the_r2scan_host": {"lattice_angstrom": [[11.894, 0.206, -0.217], [0.2, 11.79, -0.19], [-0.205, -0.193, 11.288]], "positions_angstrom": {"O1": [2.21, 4.46, 8.85], "O2": [6.53, 3.97, 1.9], "O3": [2.12, 2.69, 11.15], "O4": [11.1, 4.99, 8.81], "O5": [1.44, 1.17, 5.72], "O6": [6.13, 6.05, 4.78], "O7": [7.76, 10.68, 8.8], "O8": [3.47, 2.15, 4.01], "O9": [0.58, 11.64, 7.72], "O10": [4.04, 11.65, 2.13], "O11": [8.65, 6.11, 3.17], "O12": [6.96, 3.27, 10.67], "O13": [4.02, 6.39, 2.99], "O14": [11.91, 0.46, 3.12], "O15": [9.44, 11.64, 6.74], "O16": [11.29, 5.14, 3.7], "O17": [0.77, 2.65, 7.85], "O18": [10.37, 1.85, 8.34], "O19": [0.16, 1.11, 0.31], "O20": [1.53, 3.84, 5.08], "O21": [10.09, 8.66, 6.51], "O22": [5.46, 8.02, -0.39], "O23": [8.98, 9.39, 4.26], "O24": [7.73, 1.47, 8.66], "O25": [0.63, 7.56, 5.93], "O26": [10.71, 2.7, 3.74], "O27": [9.39, 2.39, 10.83], "O28": [6.33, 3.64, 8.11], "O29": [0.35, 8.3, 0.06], "O30": [11.64, 10.17, 4.73], "O31": [12.02, 7.44, 8.4], "O32": [8.0, 5.2, 6.69], "O33": [4.45, 2.4, 1.49], "O34": [3.13, 10.97, 8.52], "O35": [6.31, 9.31, 4.56], "O36": [0.74, 5.66, 11.02], "O37": [1.7, 5.24, 2.71], "O38": [11.4, 3.94, 1.26], "O39": [2.45, 9.65, 5.96], "O40": [6.12, 10.71, 0.48], "O41": [1.03, 10.29, 10.0], "O42": [5.08, 10.09, 6.92], "O43": [4.25, 8.02, 4.93], "O44": [8.81, 5.07, 0.49], "O45": [7.54, 7.85, 6.52], "O46": [4.6, 9.09, 2.47], "O47": [10.01, 6.34, 5.62], "O48": [10.79, 3.91, 6.27], "O49": [5.95, 3.59, 5.44], "O50": [4.11, 0.69, 6.38], "O51": [7.52, 6.53, 9.45], "O52": [8.77, 10.65, 0.3], "O53": [3.41, 1.8, 8.74], "O54": [6.19, 1.81, 3.61], "O55": [4.81, 6.1, 9.04], "O56": [1.64, 10.48, 1.33], "O57": [2.61, 7.63, 10.27], "O58": [3.59, 5.32, 0.14], "O59": [3.02, 0.16, 11.17], "O60": [1.59, 7.94, 3.24], "O61": [7.55, 11.6, 4.53], "O62": [8.55, 2.24, 5.02], "O63": [9.66, 8.86, 9.7], "O64": [9.25, 0.77, 2.26], "O65": [7.17, 1.32, 0.73], "O66": [2.77, 7.43, 7.61], "O67": [7.71, 7.5, 0.85], "O68": [11.44, 9.77, 2.12], "Te69": [6.1, 5.13, 6.54], "Te70": [9.26, 6.58, 1.53], "Te71": [10.16, 0.87, 3.9], "Te72": [7.91, 9.32, 10.11], "Te73": [1.35, 8.66, 7.29], "Te74": [10.76, 8.46, 4.71], "Te75": [4.12, 7.83, 9.1], "Te76": [2.84, 1.34, 1.45], "Te77": [12.37, 4.76, 7.45], "Te78": [7.64, 11.56, 1.57], "Te79": [4.21, 9.98, 5.25], "Te80": [1.49, 0.18, 9.62], "Te81": [2.44, 6.72, 0.54], "Te82": [5.63, 7.49, 3.6], "Te83": [6.3, 6.21, 10.78], "Te84": [2.8, 2.44, 5.76], "Te85": [0.64, 3.61, 3.24], "Te86": [5.13, 3.34, 3.06], "Te87": [1.01, 10.26, 3.34], "Te88": [6.88, 1.57, 5.43], "Te89": [11.19, 6.9, 9.94], "Te90": [3.37, 3.54, 10.01], "Te91": [9.76, 4.54, 4.77], "Te92": [4.47, 0.24, 8.17], "Te93": [7.79, 9.93, 5.64], "Te94": [7.96, 3.34, 9.02], "Te95": [9.04, 7.0, 7.18], "Te96": [11.92, 10.37, 0.14], "Te97": [2.41, 6.52, 4.06], "Te98": [9.42, 11.98, 8.54], "Te99": [8.15, 3.11, 1.05], "Te100": [4.36, 10.14, 0.96], "Te101": [11.28, 2.83, 10.88], "Ni102": [11.53, 1.53, 6.77]}}, "gap_in_hse06_ev": 4.0, "gap_in_r2scan_ev": 3.18, "levels": [{"charges": "+1/0", "above_valence_edge_in_hse06_ev": 1.06, "below_conduction_edge_in_hse06_ev": 2.94, "above_valence_edge_in_r2scan_ev": 1.08, "notes_on_hse06": ["Here a carrier lies mainly on the film's atoms beyond the defect's first neighbours at charge +1 and 0, in a trap that the film has anyway or that the defect made."]}, {"charges": "0/−1", "above_valence_edge_in_hse06_ev": 2.17, "below_conduction_edge_in_hse06_ev": 1.83, "above_valence_edge_in_r2scan_ev": 1.18, "notes_on_hse06": ["Here a carrier lies mainly on the film's atoms beyond the defect's first neighbours at charge 0, in a trap that the film has anyway or that the defect made."]}, {"charges": "−1/−2", "above_valence_edge_in_hse06_ev": 0.96, "below_conduction_edge_in_hse06_ev": 3.05, "above_valence_edge_in_r2scan_ev": 1.03}, {"charges": "−2/−3", "above_valence_edge_in_hse06_ev": 3.12, "below_conduction_edge_in_hse06_ev": 0.89, "above_valence_edge_in_r2scan_ev": 2.47}, {"charges": "0/−2", "above_valence_edge_in_hse06_ev": 1.56, "below_conduction_edge_in_hse06_ev": 2.44, "above_valence_edge_in_r2scan_ev": 1.1, "notes_on_hse06": ["Here a carrier lies mainly on the film's atoms beyond the defect's first neighbours at charge 0, in a trap that the film has anyway or that the defect made."]}], "vertical_levels": [{"from_charge": "+1", "to_charge": "0", "above_valence_edge_in_hse06_ev": 2.39, "below_conduction_edge_in_hse06_ev": 1.61}, {"from_charge": "0", "to_charge": "+1", "above_valence_edge_in_hse06_ev": -0.07, "below_conduction_edge_in_hse06_ev": 4.07, "notes_on_hse06": ["Here it lies within the valence band."]}, {"from_charge": "−1", "to_charge": "−2", "above_valence_edge_in_hse06_ev": 2.29, "below_conduction_edge_in_hse06_ev": 1.71}, {"from_charge": "−3", "to_charge": "−2", "above_valence_edge_in_hse06_ev": 1.57, "below_conduction_edge_in_hse06_ev": 2.43}], "u_by_charge_in_hse06_ev": {"−2": 2.16}, "states_in_hse06": [{"charge": "+1", "unpaired_electrons": 1, "carriers": "some trapped elsewhere in the film", "lowest_of_the_charges_tried_at_fermi_levels": "below 1.06 eV", "formation_energy_in_r2scan_ev": 0.13, "correction_included_in_hse06_ev": -0.1, "bonds_of_the_added_Ni": "O at 1.82, O at 1.83, O at 1.90, O at 1.97, O at 1.98 Å", "atoms_with_most_spin": [{"atom": "Ni102", "spin": 0.97}], "trapped_pairs": [{"what": "two holes, on a Te that five or six short bonds show to be hexavalent", "mainly_on": [{"atom": "Te80", "from_the_added_atom_angstrom": 3.5, "bonds": "O at 1.83, O at 1.88, O at 1.92, O at 1.99, O at 2.01, O at 2.03 Å"}]}], "unpaired_electrons_tried_in_either_method": [1, 3, 5], "starts": {"HSE06": 3, "r²SCAN": 17}, "largest_force_ev_per_angstrom": 0.019, "relaxed_positions_of_atoms_that_moved_over_0.15_angstrom": {"O1": [2.15, 4.77, 8.69], "O3": [1.78, 3.01, 10.98], "O4": [11.08, 5.14, 8.67], "O5": [0.67, 1.16, 5.82], "O6": [5.97, 5.98, 4.83], "O7": [8.29, 10.69, 8.61], "O8": [2.92, 1.59, 4.06], "O9": [0.75, 11.89, 8.24], "O10": [4.11, 11.51, 2.24], "O15": [10.3, 12.17, 6.8], "O17": [0.86, 2.83, 7.76], "O18": [10.55, 2.18, 8.61], "O19": [0.46, 1.19, -0.24], "O23": [8.96, 9.25, 4.16], "O24": [8.0, 1.46, 8.6], "O27": [9.56, 2.32, 10.94], "O31": [12.0, 7.59, 8.42], "O33": [4.19, 2.36, 1.68], "O34": [3.21, 10.64, 8.88], "O38": [11.56, 3.86, 1.17], "O41": [1.12, 10.24, 10.23], "O45": [7.52, 7.86, 6.36], "O46": [4.72, 8.96, 2.36], "O50": [3.61, 0.31, 6.51], "O51": [7.54, 6.74, 9.36], "O52": [8.88, 10.75, 0.26], "O53": [2.95, 1.32, 9.01], "O56": [1.67, 10.42, 1.48], "O58": [3.53, 5.44, 0.05], "O59": [2.86, 0.24, 11.38], "O61": [7.74, 11.6, 4.54], "O63": [9.85, 8.85, 9.91], "O64": [9.3, 0.77, 2.41], "O65": [7.32, 1.33, 0.78], "O68": [11.49, 9.64, 2.18], "Te71": [10.29, 0.92, 4.01], "Te72": [8.13, 9.47, 10.02], "Te76": [2.75, 1.14, 1.96], "Te77": [12.3, 4.85, 7.26], "Te78": [7.8, 11.58, 1.61], "Te80": [1.66, 0.1, 9.89], "Te81": [2.32, 6.85, 0.51], "Te83": [6.37, 6.33, 10.71], "Te84": [2.27, 2.15, 5.77], "Te90": [3.1, 3.84, 9.99], "Te92": [4.29, -0.01, 8.22], "Te96": [11.98, 10.27, 0.26], "Te98": [9.86, 12.21, 8.62], "Te99": [8.36, 3.07, 0.95], "Te100": [4.5, 10.09, 0.93], "Te101": [11.48, 3.03, 10.66], "Ni102": [11.54, 1.71, 7.16]}}, {"charge": "0", "unpaired_electrons": 2, "carriers": "some trapped elsewhere in the film", "lowest_of_the_charges_tried_at_fermi_levels": "above 1.06 eV and below 1.56 eV", "formation_energy_in_r2scan_ev": 1.21, "bonds_of_the_added_Ni": "O at 1.97, O at 2.00, O at 2.01, O at 2.03, O at 2.20 Å", "atoms_with_most_spin": [{"atom": "Ni102", "spin": 1.74}], "trapped_pairs": [{"what": "two holes, on a Te that five or six short bonds show to be hexavalent", "mainly_on": [{"atom": "Te80", "from_the_added_atom_angstrom": 3.5, "bonds": "O at 1.82, O at 1.89, O at 1.92, O at 2.00, O at 2.02, O at 2.05 Å"}]}], "other_minima": [{"uncorrected_energy_over_this_in_hse06_ev": 1.43, "unpaired_electrons": 4}], "unpaired_electrons_tried_in_either_method": [0, 2, 4], "starts": {"HSE06": 2, "r²SCAN": 24}, "largest_force_ev_per_angstrom": 0.034, "relaxed_positions_of_atoms_that_moved_over_0.15_angstrom": {"O1": [2.16, 4.97, 8.68], "O3": [1.76, 3.0, 10.8], "O4": [11.15, 5.14, 8.64], "O5": [0.78, 1.21, 5.61], "O6": [5.97, 6.01, 4.84], "O7": [8.15, 10.68, 8.69], "O8": [3.06, 1.76, 3.94], "O9": [0.77, 11.92, 8.19], "O14": [11.87, 0.37, 2.98], "O15": [10.1, 12.11, 6.79], "O17": [1.03, 2.93, 7.66], "O18": [10.5, 2.19, 8.72], "O19": [0.42, 1.19, -0.27], "O24": [7.93, 1.48, 8.64], "O27": [9.5, 2.29, 11.03], "O31": [12.0, 7.63, 8.41], "O33": [4.23, 2.38, 1.62], "O34": [3.19, 10.62, 8.86], "O38": [11.54, 3.91, 1.16], "O41": [1.08, 10.26, 10.18], "O42": [5.04, 9.94, 6.99], "O45": [7.54, 7.85, 6.37], "O46": [4.67, 8.99, 2.37], "O50": [3.74, 0.3, 6.49], "O51": [7.53, 6.72, 9.38], "O53": [3.0, 1.29, 8.96], "O54": [6.07, 1.72, 3.66], "O58": [3.52, 5.43, 0.03], "O59": [2.83, 0.25, 11.35], "O63": [9.82, 8.86, 9.93], "O64": [9.27, 0.75, 2.47], "O65": [7.28, 1.33, 0.87], "O66": [2.71, 7.57, 7.64], "Te71": [10.34, 0.94, 4.01], "Te72": [8.08, 9.46, 10.08], "Te76": [2.76, 1.21, 1.95], "Te77": [12.4, 4.91, 7.22], "Te78": [7.77, 11.57, 1.67], "Te80": [1.65, 0.12, 9.85], "Te81": [2.32, 6.85, 0.49], "Te84": [2.31, 2.25, 5.7], "Te85": [0.59, 3.69, 3.06], "Te90": [3.08, 3.89, 9.9], "Te92": [4.31, -0.05, 8.23], "Te98": [9.8, 12.21, 8.59], "Te101": [11.33, 2.97, 10.56], "Ni102": [11.57, 1.75, 7.07]}}, {"charge": "−1", "unpaired_electrons": 1, "carriers": "on or beside the defect", "formation_energy_in_r2scan_ev": 2.39, "correction_included_in_hse06_ev": 0.17, "bonds_of_the_added_Ni": "O at 1.82, O at 1.85, O at 1.90, O at 1.92, O at 1.96 Å", "atoms_with_most_spin": [{"atom": "Ni102", "spin": 0.9}, {"atom": "O17", "spin": 0.15, "from_the_added_atom_angstrom": 1.9, "bonds": "Te at 1.85, Ni at 1.90 Å"}], "other_minima": [{"uncorrected_energy_over_this_in_hse06_ev": 0.3, "unpaired_electrons": 3}], "unpaired_electrons_tried_in_either_method": [1, 3], "starts": {"HSE06": 2, "r²SCAN": 19}, "largest_force_ev_per_angstrom": 0.01, "relaxed_positions_of_atoms_that_moved_over_0.15_angstrom": {"O1": [2.39, 4.64, 8.93], "O2": [6.53, 3.84, 2.13], "O4": [11.18, 5.17, 8.82], "O5": [1.04, 1.41, 5.86], "O6": [5.97, 5.93, 4.82], "O8": [3.27, 2.04, 4.09], "O9": [0.21, 11.92, 7.79], "O12": [6.92, 3.19, 10.83], "O15": [9.01, 11.79, 6.53], "O17": [0.8, 2.79, 8.22], "O18": [10.06, 2.07, 7.98], "O19": [0.1, 1.16, 0.1], "O20": [1.62, 3.96, 4.97], "O22": [5.54, 8.17, -0.47], "O28": [6.32, 3.74, 8.32], "O31": [12.09, 7.59, 8.41], "O34": [2.92, 11.08, 8.35], "O35": [6.3, 9.08, 4.58], "O40": [6.21, 10.71, 0.61], "O41": [0.9, 10.39, 9.9], "O45": [7.62, 7.67, 6.36], "O47": [10.16, 6.14, 5.73], "O48": [11.02, 3.69, 6.21], "O49": [6.0, 3.48, 5.59], "O50": [3.9, 0.67, 6.37], "O51": [7.63, 6.73, 9.45], "O54": [6.03, 1.63, 3.77], "O55": [4.92, 6.38, 8.92], "O61": [7.3, 11.4, 4.57], "O62": [8.51, 2.08, 4.78], "O63": [9.81, 8.97, 9.8], "O64": [9.35, 0.62, 2.47], "O65": [7.21, 1.29, 0.98], "O66": [2.77, 7.6, 7.63], "Te71": [10.3, 0.88, 4.05], "Te72": [8.04, 9.41, 10.14], "Te75": [4.11, 8.04, 9.09], "Te77": [12.58, 4.81, 7.63], "Te78": [7.75, 11.49, 1.71], "Te80": [1.25, 0.28, 9.46], "Te83": [6.32, 6.35, 10.67], "Te84": [2.6, 2.44, 5.79], "Te86": [5.08, 3.19, 3.23], "Te88": [6.96, 1.38, 5.49], "Te91": [9.9, 4.37, 4.83], "Te92": [4.29, 0.3, 8.16], "Te93": [7.75, 9.75, 5.64], "Te94": [7.93, 3.33, 9.2], "Te98": [9.46, 12.14, 8.27], "Ni102": [11.54, 1.94, 6.92]}}, {"charge": "−2", "unpaired_electrons": 2, "carriers": "on or beside the defect", "lowest_of_the_charges_tried_at_fermi_levels": "above 1.56 eV and below 3.12 eV", "formation_energy_in_r2scan_ev": 3.41, "correction_included_in_hse06_ev": 0.42, "bonds_of_the_added_Ni": "O at 1.91, O at 2.00, O at 2.01, O at 2.09, O at 2.10 Å", "atoms_with_most_spin": [{"atom": "Ni102", "spin": 1.72}], "unpaired_electrons_tried_in_either_method": [0, 2], "starts": {"HSE06": 2, "r²SCAN": 15}, "largest_force_ev_per_angstrom": 0.033, "relaxed_positions_of_atoms_that_moved_over_0.15_angstrom": {"O1": [2.4, 4.58, 8.88], "O2": [6.55, 3.9, 2.14], "O4": [11.19, 5.16, 8.79], "O5": [1.14, 1.31, 5.75], "O9": [0.14, 11.76, 7.89], "O12": [6.92, 3.23, 10.85], "O15": [8.93, 11.84, 6.56], "O17": [0.78, 2.75, 8.16], "O18": [9.9, 2.09, 8.08], "O19": [0.07, 1.1, -0.01], "O20": [1.61, 3.93, 4.99], "O22": [5.51, 8.15, -0.46], "O24": [7.57, 1.44, 8.9], "O28": [6.35, 3.75, 8.29], "O31": [12.07, 7.62, 8.43], "O34": [2.91, 11.03, 8.32], "O35": [6.3, 9.11, 4.58], "O40": [6.22, 10.71, 0.64], "O45": [7.61, 7.72, 6.41], "O48": [10.97, 3.82, 6.2], "O49": [6.02, 3.52, 5.58], "O51": [7.62, 6.78, 9.44], "O52": [8.85, 10.79, 0.35], "O54": [6.08, 1.69, 3.78], "O55": [4.92, 6.4, 8.9], "O59": [3.28, 0.2, 11.17], "O61": [7.26, 11.43, 4.59], "O62": [8.54, 2.1, 4.8], "O63": [9.8, 8.95, 9.86], "O64": [9.33, 0.66, 2.51], "O65": [7.18, 1.32, 1.01], "O66": [2.77, 7.61, 7.63], "Te71": [10.32, 0.93, 4.06], "Te72": [8.03, 9.38, 10.19], "Te75": [4.09, 8.05, 9.1], "Te77": [12.56, 4.76, 7.57], "Te78": [7.75, 11.52, 1.72], "Te80": [1.19, 0.2, 9.44], "Te83": [6.3, 6.35, 10.64], "Te84": [2.63, 2.39, 5.78], "Te86": [5.09, 3.23, 3.26], "Te88": [6.99, 1.41, 5.52], "Te91": [9.89, 4.47, 4.81], "Te92": [4.3, 0.24, 8.17], "Te93": [7.73, 9.8, 5.66], "Te94": [7.95, 3.28, 9.19], "Te98": [9.39, 12.16, 8.31], "Te99": [8.09, 3.12, 1.21], "Ni102": [11.49, 1.9, 6.88]}}, {"charge": "−3", "unpaired_electrons": 1, "carriers": "on or beside the defect", "lowest_of_the_charges_tried_at_fermi_levels": "above 3.12 eV", "formation_energy_in_r2scan_ev": 5.89, "correction_included_in_hse06_ev": 0.71, "bonds_of_the_added_Ni": "O at 1.98, O at 2.06, O at 2.08, O at 2.08, O at 2.09, Te at 2.78 Å", "atoms_with_most_spin": [{"atom": "Ni102", "spin": 1.49}, {"atom": "Te71", "spin": -0.37, "from_the_added_atom_angstrom": 2.8, "bonds": "O at 1.96, O at 2.00, O at 2.14, O at 2.20, Ni at 2.78 Å"}, {"atom": "O64", "spin": -0.15, "from_the_added_atom_angstrom": 4.8, "bonds": "Te at 1.92, Te at 2.14 Å"}], "other_minima": [{"uncorrected_energy_over_this_in_hse06_ev": 0.21, "unpaired_electrons": 3, "carriers": "some trapped elsewhere in the film"}], "unpaired_electrons_tried_in_either_method": [1, 3], "starts": {"HSE06": 2, "r²SCAN": 18}, "largest_force_ev_per_angstrom": 0.042, "relaxed_positions_of_atoms_that_moved_over_0.15_angstrom": {"O1": [2.42, 4.51, 8.87], "O2": [6.61, 3.89, 2.17], "O4": [11.15, 5.21, 8.78], "O5": [1.33, 1.28, 5.88], "O6": [6.03, 5.93, 4.78], "O7": [7.72, 10.52, 8.9], "O9": [0.06, 11.74, 7.88], "O12": [6.94, 3.29, 10.89], "O14": [11.96, 0.47, 3.34], "O15": [8.81, 11.83, 6.59], "O17": [0.65, 2.71, 8.27], "O18": [9.86, 2.11, 8.0], "O19": [0.02, 1.09, -0.22], "O22": [5.49, 8.15, -0.48], "O24": [7.51, 1.5, 8.88], "O28": [6.3, 3.89, 8.39], "O31": [12.07, 7.68, 8.44], "O33": [4.48, 2.43, 1.65], "O34": [2.88, 11.01, 8.26], "O35": [6.29, 9.09, 4.56], "O37": [1.73, 5.09, 2.67], "O38": [11.52, 3.62, 1.29], "O39": [2.4, 9.65, 5.81], "O40": [6.33, 10.63, 0.74], "O42": [5.01, 9.9, 6.88], "O44": [9.06, 5.07, 0.5], "O45": [7.61, 7.67, 6.36], "O48": [10.99, 3.83, 6.22], "O49": [5.97, 3.51, 5.67], "O51": [7.62, 6.87, 9.43], "O52": [8.98, 10.91, 0.32], "O54": [6.17, 1.71, 3.8], "O55": [4.91, 6.53, 8.8], "O56": [1.56, 10.66, 1.33], "O59": [3.4, 0.22, 11.16], "O60": [1.51, 7.78, 3.18], "O61": [7.27, 11.41, 4.6], "O62": [8.57, 2.1, 4.94], "O63": [9.83, 8.98, 9.86], "O64": [9.37, 0.86, 2.5], "O65": [7.22, 1.35, 1.03], "O66": [2.75, 7.68, 7.64], "O67": [7.45, 7.24, 0.93], "Te71": [10.32, 0.89, 4.41], "Te72": [8.07, 9.41, 10.3], "Te73": [1.28, 8.79, 7.2], "Te75": [4.05, 8.15, 9.1], "Te76": [2.99, 1.26, 1.37], "Te77": [12.51, 4.69, 7.58], "Te78": [8.01, 11.63, 1.81], "Te80": [1.13, 0.23, 9.4], "Te83": [6.25, 6.34, 10.53], "Te85": [0.74, 3.49, 3.31], "Te86": [5.15, 3.23, 3.29], "Te88": [6.99, 1.35, 5.57], "Te89": [11.24, 7.06, 9.94], "Te91": [9.91, 4.42, 4.78], "Te92": [4.29, 0.19, 8.22], "Te93": [7.73, 9.73, 5.64], "Te94": [7.91, 3.34, 9.21], "Te98": [9.36, 12.24, 8.31], "Te99": [8.14, 3.1, 1.22], "Te100": [4.56, 10.16, 0.98], "Te101": [11.17, 2.9, 10.81], "Ni102": [11.49, 1.87, 6.74]}}]}